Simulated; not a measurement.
{"formula": "NiPd5P", "space_group": "P4/mmm", "property": "magnetocrystalline anisotropy and orbital moments", "method": {"name": "r²SCAN with spin–orbit coupling, in the projected form, by second variation, summed by tetrahedra", "program": "dft", "known_error": "On 20 ferromagnetic metals in our tests, given their measured structures and orders, it had the measured easy direction for 16 and the anisotropy constant within a factor of two for 10, but another order can reverse its sign. r²SCAN has no unique form for spins that can tilt. On 60 random magnets with small cells, in the DFT code but with smearing, older PAW data and coarser k-meshes, the spin–orbit part in its multicollinear form, which we trust less, differed from the projected form's by a median of 21%, and had the other sign for 6. In the projected form, second variation came within 10% of self-consistent runs for 56 of the 58 of those that had both."}, "notes": ["In the calculated order, spins are opposed in half of the Ni–Ni pairs at 3.89 Å and in all at 5.50 Å. The real crystal's pattern can be another.", "The anisotropy is for 0 K, and includes the dipolar energy. We haven't tested the orbital moments against measurements.", "An element's sites are numbered as they come in the structure.", "The remaining notes are on the crystal's structure and ground state.", "r²SCAN can give a metal moments that are too large, or that the real one lacks, and can choose the wrong order."], "caution": "The crystal's structure or ground state is in some doubt; see the notes after the results.", "values": {"anisotropy_constant_MJ_per_m3": 0.059, "anisotropy_energy_meV_per_magnetic_atom": 0.038, "easy_axis": "b", "hard_axis": "a", "direction_is_clear_of_the_k_point_error": true, "orbital_moments_μB": {"spins along b": {"Ni": 0.084, "Pd2": 0.01}, "spins along c": {"Ni": 0.086, "Pd2": 0.007}}}, "structure": {"cell": {"a": 3.889, "c": 6.742}, "sites": [["Ni", "1a", 0, 0, 0], ["Pd", "1c", 0.5, 0.5, 0], ["Pd", "4i", 0, 0.5, 0.2902], ["P", "1d", 0.5, 0.5, 0.5]], "relaxed_in": "r²SCAN", "starting_structure": "a calculated one from the Open Quantum Materials Database"}, "ground_state": {"method": "r²SCAN", "program": "dft", "energy_above_hull_meV_per_atom": 44, "magnetic_order": "antiferromagnetic"}, "notes_on_the_results": {"notes": ["Spin–orbit coupling is added to the collinear state by second variation. In r²SCAN the spin moments within atomic spheres are Ni ±1.40; Pd2 ±0.08 and 0.00 μB.", "The easiest direction is b. Spins along c cost 0.0375 meV per magnetic atom more, and along a, the hardest, 0.1494. The barrier between the first two is K = 0.059 MJ/m³, to within about 0.023 from the k-points and how they are summed. The order has less symmetry than the crystal, and this is for the domain whose spins are reversed by the shortest step along b and kept by that along a.", "In meV per magnetic atom, the energy along c less that along b is made of +0.044 from spin–orbit coupling in second variation with smearing, +0.000 from removing the smearing and −0.007 from the dipolar fields between the atoms (without a sample's shape). Half the change in each element's spin–orbit energy is Ni −0.048, Pd +0.095, P +0.003. That splits what two elements cause together equally between them, and would add up to the first part if second order were exact.", "Orbital moments are means over a site's atoms, projected on orthogonalised (Löwdin) atomic orbitals, in second variation, and positive where parallel to the atom's spin.", "The dipolar part is summed over the spin density of the run without spin–orbit coupling. It leaves out each atom's field on itself, taking an atom to be all the points that lie nearest to it.", "In its projected form, r²SCAN sees the spin density only along the direction that is being tested, so a tilt of the spins away from that direction has no exchange field.", "By the DFT code's own check, the state without spin–orbit coupling may be unstable. No lower one was sought, and it could have another anisotropy.", "The finest k-mesh has 2,000 points. The directions' energies are summed on it by tetrahedra, which have no smearing but converge more slowly with the k-mesh. The density, the spin and orbital moments and the elements' shares have a Gaussian smearing of 0.1 eV. The PAW data and the cutoff, of 528 eV, are the defaults of the DFT code.", "The remaining notes are on the crystal's structure and ground state.", "In its magnetic order, a distortion strains the crystal by up to 0.8% and shifts atoms by up to 0.01 Å, which is averaged out in the structure that is given."]}, "run_times": {"this_property": ["r²SCAN single point (14 atoms, 250 k-points, spin-polarised): 32 s on 8 vCPUs (Intel Xeon).", "NumPy and SciPy, dipolar sum over the spin density: 4 s on 8 vCPUs (Intel Xeon).", "r²SCAN single point with force-theorem magnetic anisotropy, continued from the converged state (14 atoms, 250 k-points, 2,000-point k-mesh for the non-self-consistent bands, spin-polarised): 3.4 min on 8 vCPUs (Intel Xeon).", "Together these used 32 vCPU-minutes."]}}